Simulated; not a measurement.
{"formula": "Ag2S", "space_group": "Ama2", "property": "band gap", "method": {"name": "HSE06, without phonons or spin–orbit coupling, but for the values that name the coupling", "program": "dft", "known_error": "In our tests on 80 compounds of Cu or Ag, HSE06 missed the measured gap by 0.35 eV on average, and was usually too narrow."}, "notes": ["HSE06's band edges were sought on its k-mesh, at points where the ground state's bands lie at or near their edges, and where its own levels pointed to a narrower gap. So a place that symmetry doesn't fix is usually taken from those bands, and is only rough.", "Coordinates of k are in the reciprocal axes of the conventional cell."], "structure": {"cell": {"a": 8.101, "b": 4.136, "c": 8.054}, "sites": [["Ag", "4a", 0, 0, 0], ["Ag", "4b", 0.25, 0.2104, 0.2366], ["S", "4b", 0.25, 0.1986, 0.5398]], "relaxed_in": "r²SCAN", "starting_structure": "a calculated one from the Alexandria database"}, "values": {"band_gap_eV": 1.44, "gap_type": "indirect", "valence_top_at": "near k = (0.42, 0, 0)", "conduction_bottom_at": "zone-boundary point k = (0, 0, 1)", "least_direct_gap_eV": 1.49, "least_direct_gap_at": "near k = (0, 0.04, 0)", "band_gap_with_spin_orbit_eV": 1.42}, "measured": ["Measured on Ag2S (P21/c): band gap 1.0 eV (diffuse reflectance spectroscopy).", "Measured on Ag2S (low-temperature monoclinic, P21/c): band gap 1.0 eV (298 K).", "Measured on Ag2S (α, P21/c): band gap 0.9 eV (bulk, approximate value).", "Measured on Ag2S (P21/c): band gap 0.9 eV (300 K).", "Measured on Ag2S (α): band gap 1.0 eV (approximate).", "Measured on Ag2S (P21/c): band gap 1.1 eV (approximate value)."], "ground_state": {"method": "r²SCAN", "program": "dft", "energy_above_hull_meV_per_atom": 40, "band_gap_eV": 0.92, "magnetic_order": "none"}, "notes_on_the_results": {"notes": ["The gap with spin–orbit coupling is HSE06's, less the 0.02 eV that the coupling takes from the gap in r²SCAN on this structure.", "The remaining notes are on the crystal's structure and ground state.", "The crystal lies 40 meV per atom above another structure of this formula, one from the Materials Project in space group Cmcm."]}, "run_times": {"this_property": ["HSE06 single point with band energies (6 atoms, 144 k-points, bands at 4 k-points): 27 s on 16 vCPUs (Intel Xeon).", "r²SCAN+SOC single point with band energies (6 atoms, 120 k-points, with a search for the band edges over many further k-points): 35 s on 16 vCPUs (Intel Xeon).", "Together these used 17 vCPU-minutes.", "Of these, the runs added for a study of the band edges with spin–orbit coupling (methods run: r²SCAN+SOC) used 9.3 vCPU-minutes.", "A calculation may also rest on runs that weren't added for it."]}}